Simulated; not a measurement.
{"formula": "Ca2AgAuP2", "space_group": "P-6m2", "property": "Bader charges", "method": {"name": "r²SCAN, with Bader's analysis of the density", "program": "our DFT code", "known_error": "In our tests on over 100 crystals, our DFT code's and VASP's mean charges of an element differed by 0.01 e in the median, and by about 0.3 e at most, in perchlorates, where our DFT code's match a calculation with all the electrons."}, "notes": ["Sites are numbered by element in the order of the structure's list, and are given only where an element's atoms differ by 0.05 e or more.", "A Bader charge is not an oxidation state: in a salt it's usually smaller, and in an alloy it also counts how the atoms share the space.", "Our own script averages the atoms' charges, and gives any maximum of the density on a bond between two like atoms of a non-metal or metalloid to those atoms.", "Electrons between the atoms, as in an electride, count as an atom's unless the density has a maximum there.", "The values leave out spin–orbit coupling."], "structure": {"cell": {"a": 4.29, "c": 7.837}, "sites": [["Ca", "2g", 0, 0, 0.2501], ["Ag", "1c", "1/3", "2/3", 0], ["Au", "1f", "2/3", "1/3", 0.5], ["P", "1d", "1/3", "2/3", 0.5], ["P", "1e", "2/3", "1/3", 0]], "relaxed_in": "r²SCAN", "starting_structure": "a calculated one from the Open Quantum Materials Database"}, "values": {"mean_charges_e": {"Ca": 1.47, "Ag": -0.24, "Au": -0.66, "P": -1.02}, "charges_of_unlike_sites_e": {"P1": -0.84, "P2": -1.2}, "mean_basin_volumes_Å3": {"Ca": 13.5, "Ag": 22.0, "Au": 25.4, "P": 25.2}}, "ground_state": {"method": "r²SCAN", "program": "our DFT code", "energy_above_hull_meV_per_atom": 14, "magnetic_order": "none"}, "run_times": {"this_property": ["Our DFT code, r²SCAN single point with Bader charges (6 atoms, 1,008 k-points): 21 s on 4 vCPUs (AMD EPYC)."]}}